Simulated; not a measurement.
{"formula": "Fr2NaBiBr6", "space_group": "Fm-3m", "property": "spin–orbit splittings at the band edges", "method": {"name": "r²SCAN with spin–orbit coupling", "program": "dft", "known_error": "In our tests on 11 semiconductors with no atom heavier than tellurium, r²SCAN's split-off energies were typically 5% under the measured ones (in Carrier and Wei, arXiv:cond-mat/0403409), while its gaps are usually too narrow, and its spin splittings have had only one test against measurement (Sakano et al., arXiv:1205.3005)."}, "notes": ["The bands, and so the gap, were made self-consistent with spin–orbit coupling, with no atom moved.", "The crystal has an inversion, which with time reversal keeps every level twofold, so no band's spins are split.", "The remaining notes are on the crystal's structure and ground state.", "Nearly all the compounds of Fr from which the hull is built are copies of like elements' compounds, so a missing competing phase is likelier than usual.", "Without spin–orbit coupling, the gap in r²SCAN+rVV10 of a compound of Pb, Bi or Po can be far wider than the real one, as it is in PbTe and Bi₂Te₃.", "With spin–orbit coupling a gap in r²SCAN+rVV10 is usually too narrow, so it needn't be nearer the real one than the gap without."], "structure": {"cell": {"a": 11.373}, "sites": [["Fr", "8c", 0.25, 0.25, 0.25], ["Na", "4a", 0, 0, 0], ["Bi", "4b", 0.5, 0.5, 0.5], ["Br", "24e", 0.2505, 0, 0]], "relaxed_in": "r²SCAN+rVV10", "starting_structure": "a guess, made by putting other elements into another crystal's structure, with its cell estimated from like compounds, by learned potentials and a fit to DFT's volumes"}, "values": {"r²SCAN_gap_without_the_coupling_eV": 3.48, "r²SCAN_gap_with_the_coupling_eV": 2.71, "valence_top_at": "W", "conduction_bottom_at": "Γ", "valence_spin_splitting_meV": 0, "valence_spin_splitting_coefficient_α_eV_Å": 0, "conduction_spin_splitting_meV": 0, "conduction_spin_splitting_coefficient_α_eV_Å": 0}, "ground_state": {"method": "r²SCAN+rVV10", "program": "dft", "energy_above_hull_meV_per_atom": 1, "magnetic_order": "none"}, "notes_on_the_results": {"notes": ["Without the coupling, the conduction edge at L has three levels within 1.16 eV. With it, the second pair of levels there lies 1.68 eV higher than the first, and the third 2.32 eV higher. The closest fit to one threefold level has a split-off energy of 1.71 eV. That doesn't count as a value, since levels so far apart may be unrelated, and fit by chance.", "Without the coupling, the valence edge isn't a threefold level that lies clear of the other bands, so it gets no split-off energy."]}, "run_times": {"this_property": ["r²SCAN single point, 2 runs (10 atoms): 10 s (3×3×3 k-mesh) and 12 s (5×5×5 k-mesh) on 4 vCPUs (Intel Xeon).", "r²SCAN single point with band energies, 2 runs (10 atoms, 3×3×3 k-mesh): 16 s (bands at 22 k-points) and 18 s (bands at 21 k-points) on 4 vCPUs (Intel Xeon).", "r²SCAN+SOC single point with band energies (10 atoms, 3×3×3 k-mesh, with a search for the band edges over many further k-points): 2.4 min on 16 vCPUs (Intel Xeon).", "Together these used 42 vCPU-minutes."]}}